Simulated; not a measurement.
{"formula": "BiOCl", "space_group": "P4/nmm", "property": "relaxed structure and ground state", "method": {"name": "rVV10", "program": "VASP 6.6.1", "in_general": "The crystal is relaxed with density functional theory in VASP, a plane-wave PAW code, using rVV10, a nonlocal van der Waals functional, with spin. DFT starts from a learned potential's guess (PET-MAD or PET-OMat) where that lies near the starting structure, and from the starting structure too where the guess goes far. A few collinear magnetic orders are tried wherever a moment survives, and the relaxation keeps the starting symmetry unless such an order lowers it. All this is at 0 K, for perfectly ordered crystals, without zero-point energy, spin–orbit coupling or a Hubbard U. VASP gives the energies, forces and stresses, and our own optimiser moves the atoms and the cell, with the stress corrected for the finite cutoff.", "caveats": ["Spin–orbit coupling, which is left out, may narrow this gap. In our tests on 266 insulators with bismuth, pooled over methods from PBE and r²SCAN to hybrids and G₀W₀, it took 0.45 eV off the gap in the median, and up to 1.7."]}, "structure": {"origin_choice": 2, "cell": {"a": 3.958, "c": 7.402}, "sites": [["Bi", "2c", 0.25, 0.25, 0.1731], ["O", "2a", 0.75, 0.25, 0], ["Cl", "2c", 0.25, 0.25, 0.6442]], "relaxed_in": "rVV10", "starting_structure": "a measured one from the Crystallography Open Database", "before_relaxation": {"space_group": "P4/nmm", "origin_choice": 2, "cell": {"a": 3.886, "c": 7.349}, "sites": [["Bi", "2c", 0.25, 0.25, 0.171], ["O", "2a", 0.75, 0.25, 0], ["Cl", "2c", 0.25, 0.25, 0.6472]]}}, "values": {"volume_Å3_per_atom": 19.32, "density_g_per_cm3": 7.46, "formation_energy_eV_per_atom": -1.472, "band_gap_eV": 2.57, "least_direct_gap_eV": 2.81, "magnetic_order": "none"}, "measured": ["Measured at an unlisted temperature: a = 3.886 Å and c = 7.349 Å (Biswas et al., Crystal Growth & Design, 2013; COD 4509949). The relaxed volume is 4.5% larger. In the measured cell, the relaxed fractional coordinates put every atom within 0.03 Å of its measured place."], "notes_on_the_results": {"notes": ["Relaxed BiOCl: space group P4/nmm, 6 atoms in the primitive cell, 19.32 Å³ per atom, 7.46 g/cm³", "Neighbours: Bi has 4 O at 2.36 Å and 5 Cl (4 at 3.11 and 1 at 3.49 Å) [1 more Cl at 3.91 Å]. O has 4 Bi at 2.36 Å. Cl has 5 Bi (4 at 3.11 and 1 at 3.49 Å). The shortest Bi–Bi distance is 3.79 Å.", "The strongest bonds, judged by their lengths, form layers, and the shortest contact between those is Bi–Cl at 3.49 Å.", "Formation energy: −1.472 eV per atom, from rhombohedral Bi (space group R-3m), O₂ molecules and Cl₂ molecules.", "Magnetism: no moments survive from a start with parallel spins.", "Band gap (rVV10): 2.57 eV, indirect, from a point near k = (0.42, 0, 0.5) to Z. The least direct gap is 2.81 eV, at Z. Spin–orbit coupling, which is left out, may narrow this gap. In our tests on 266 insulators with bismuth, pooled over methods from PBE and r²SCAN to hybrids and G₀W₀, it took 0.45 eV off the gap in the median, and up to 1.7. Here k is in the reciprocal axes of the conventional cell."]}, "run_times": {"this_calculation": ["VASP, rVV10 single point (6 atoms, 75 k-points, spin-polarised, light settings): 60 s on 16 vCPUs (AMD EPYC).", "The learned potential PET-OMat, finite-difference Hessian to precondition DFT's relaxation, 2 runs (6 atoms): 10 to 14 s each on 4 vCPUs (Intel Xeon).", "VASP, rVV10 relaxation, 2 runs (6 atoms): 94 s (75 k-points, 5 steps) and 2.7 min (192 k-points, 3 steps) on 16 vCPUs.", "VASP, rVV10 single point with band energies (6 atoms, 72 k-points, bands at 135 k-points): 93 s on 16 vCPUs (AMD EPYC).", "Together these used 1.8 vCPU-hours."]}}